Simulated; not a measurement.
{"series": "Core levels after adsorption of Hf(OtBu)4 on the close-packed faces of bare metals", "what_changes": "the metal", "about": "These values are gathered from the members' own records, and the series may have further members that aren't given here. A pair of members is compared in the methods that have both. The methods disagree on it if two put it in opposite orders, each by more than any stated margin, and it's otherwise too close to tell if one is within that margin. Signs are counted likewise. A percentage is null where the mean size is within the margin. Agreement between methods doesn't show that they're right.", "quantities": [{"quantity": "Hf 4f7/2 binding energy from the Fermi level, in eV", "methods_and_checks": ["Plane-wave PAW DFT in VASP 6.6.1, as the difference of total energies with and without a core hole, corrected on a surface for the hole's periodic images. Each functional takes the same structure, which r²SCAN+rVV10 in our DFT code relaxed, mostly from a learned potential's proposal. Each element's binding energies are tied to one measured line, so the functionals' agreement on their size shows little, and it's their changes between members that test them. The runs have a frozen core, and on our test molecules r²SCAN's 2p shifts of Al, Si, P and S were on average 6 to 7% larger than all-electron PySCF's, by up to 0.6 eV, and some metals' were off by as large a share or more. A small shift whose initial- and final-state parts nearly cancel can be off by a larger one. A member with unlike atoms of an element gives the sort that its note names. Unless the quantity names an element, that atom can be of another element from one member to the next, as the one that binds comes first. Outside metals each face has its own zero, its vacuum level, so a change of binding energy between faces includes that of their potentials, and spectra wouldn't show it as it stands. Members can differ in their site and coverage, and their own records have the known errors."], "members": [{"member": "bare Cu(111)", "note": "4f7/2 of Hf in Hf(OtBu)4, bonded to 4 O, and to 2 Cu of the surface; its sort is unchecked against measurements", "r²SCAN": 15.98, "RPBE": 15.83, "PBEsol": 15.68}, {"member": "bare Mo(110)", "note": "4f7/2 of Hf in Hf(OtBu)4, bonded to 4 O, and to Mo of the surface; its sort is unchecked against measurements", "r²SCAN": 15.14, "RPBE": 15.06, "PBEsol": 14.97}, {"member": "bare Ru(0001)", "note": "4f7/2 of Hf in Hf(OtBu)4, bonded to 4 O, and to Ru of the surface; its sort is unchecked against measurements", "r²SCAN": 15.33, "RPBE": 15.23, "PBEsol": 15.12}], "agreement": {"margin": 0.1, "all methods": {"on_each_member's_sign": {"agree": 3, "disagree": 0}, "on_each_pair's_order": {"agree": 3, "disagree": 0}}, "RPBE against r²SCAN": {"on_each_member's_sign": {"agree": 3, "disagree": 0}, "on_each_pair's_order": {"agree": 3, "disagree": 0}, "mean_difference": -0.11, "mean_absolute_difference_as_percent_of_the_mean_size": 0.7, "mean_absolute_difference_in_changes_between_members_as_percent_of_their_mean_size": 8.3}, "PBEsol against r²SCAN": {"on_each_member's_sign": {"agree": 3, "disagree": 0}, "on_each_pair's_order": {"agree": 3, "disagree": 0}, "mean_difference": -0.227, "mean_absolute_difference_as_percent_of_the_mean_size": 1.5, "mean_absolute_difference_in_changes_between_members_as_percent_of_their_mean_size": 15.5}}}, {"quantity": "shift from free Hf(OtBu)4's Hf bonded to 4 O, in eV", "methods_and_checks": ["Plane-wave PAW DFT in VASP 6.6.1, as the difference of total energies with and without a core hole, corrected on a surface for the hole's periodic images. Each functional takes the same structure, which r²SCAN+rVV10 in our DFT code relaxed, mostly from a learned potential's proposal. Each element's binding energies are tied to one measured line, so the functionals' agreement on their size shows little, and it's their changes between members that test them. The runs have a frozen core, and on our test molecules r²SCAN's 2p shifts of Al, Si, P and S were on average 6 to 7% larger than all-electron PySCF's, by up to 0.6 eV, and some metals' were off by as large a share or more. A small shift whose initial- and final-state parts nearly cancel can be off by a larger one. A member with unlike atoms of an element gives the sort that its note names. Unless the quantity names an element, that atom can be of another element from one member to the next, as the one that binds comes first. Outside metals each face has its own zero, its vacuum level, so a change of binding energy between faces includes that of their potentials, and spectra wouldn't show it as it stands. Members can differ in their site and coverage, and their own records have the known errors."], "members": [{"member": "bare Cu(111)", "note": "4f7/2 of Hf in Hf(OtBu)4, bonded to 4 O, and to 2 Cu of the surface; counted from free Hf(OtBu)4's Hf bonded to 4 O; its sort is unchecked against measurements", "r²SCAN": -0.25, "RPBE": -0.34, "PBEsol": -0.16}, {"member": "bare Mo(110)", "note": "4f7/2 of Hf in Hf(OtBu)4, bonded to 4 O, and to Mo of the surface; counted from free Hf(OtBu)4's Hf bonded to 4 O; its sort is unchecked against measurements", "r²SCAN": -1.3, "RPBE": -1.28, "PBEsol": -1.06}, {"member": "bare Ru(0001)", "note": "4f7/2 of Hf in Hf(OtBu)4, bonded to 4 O, and to Ru of the surface; counted from free Hf(OtBu)4's Hf bonded to 4 O; its sort is unchecked against measurements", "r²SCAN": -0.69, "RPBE": -0.69, "PBEsol": -0.48}], "agreement": {"margin": 0.1, "all methods": {"on_each_member's_sign": {"agree": 3, "disagree": 0}, "on_each_pair's_order": {"agree": 3, "disagree": 0}}, "RPBE against r²SCAN": {"on_each_member's_sign": {"agree": 3, "disagree": 0}, "on_each_pair's_order": {"agree": 3, "disagree": 0}, "mean_difference": -0.0233, "mean_absolute_difference_as_percent_of_the_mean_size": 4.9, "mean_absolute_difference_in_changes_between_members_as_percent_of_their_mean_size": 10.5}, "PBEsol against r²SCAN": {"on_each_member's_sign": {"agree": 3, "disagree": 0}, "on_each_pair's_order": {"agree": 3, "disagree": 0}, "mean_difference": 0.18, "mean_absolute_difference_as_percent_of_the_mean_size": 24.1, "mean_absolute_difference_in_changes_between_members_as_percent_of_their_mean_size": 14.3}}}, {"quantity": "O 1s binding energy from the Fermi level, in eV", "methods_and_checks": ["Plane-wave PAW DFT in VASP 6.6.1, as the difference of total energies with and without a core hole, corrected on a surface for the hole's periodic images. Each functional takes the same structure, which r²SCAN+rVV10 in our DFT code relaxed, mostly from a learned potential's proposal. Each element's binding energies are tied to one measured line, so the functionals' agreement on their size shows little, and it's their changes between members that test them. The runs have a frozen core, and on our test molecules r²SCAN's 2p shifts of Al, Si, P and S were on average 6 to 7% larger than all-electron PySCF's, by up to 0.6 eV, and some metals' were off by as large a share or more. A small shift whose initial- and final-state parts nearly cancel can be off by a larger one. A member with unlike atoms of an element gives the sort that its note names. Unless the quantity names an element, that atom can be of another element from one member to the next, as the one that binds comes first. Outside metals each face has its own zero, its vacuum level, so a change of binding energy between faces includes that of their potentials, and spectra wouldn't show it as it stands. Members can differ in their site and coverage, and their own records have the known errors."], "members": [{"member": "bare Cu(111)", "note": "1s of O in Hf(OtBu)4, bonded to C and Hf, and to Cu of the surface; its sort is unchecked against measurements", "r²SCAN": 530.66, "RPBE": 530.66, "PBEsol": 530.78}, {"member": "bare Mo(110)", "note": "1s of O in Hf(OtBu)4, bonded to C and Hf, and to Mo of the surface; its sort is unchecked against measurements", "r²SCAN": 531.28, "RPBE": 531.25, "PBEsol": 531.41}, {"member": "bare Ru(0001)", "note": "1s of O in Hf(OtBu)4, bonded to C and Hf, and to Ru of the surface; its sort is unchecked against measurements", "r²SCAN": 530.89, "RPBE": 530.86, "PBEsol": 531.02}], "agreement": {"margin": 0.1, "all methods": {"on_each_member's_sign": {"agree": 3, "disagree": 0}, "on_each_pair's_order": {"agree": 3, "disagree": 0}}, "RPBE against r²SCAN": {"on_each_member's_sign": {"agree": 3, "disagree": 0}, "on_each_pair's_order": {"agree": 3, "disagree": 0}, "mean_difference": -0.02, "mean_absolute_difference_as_percent_of_the_mean_size": 0.0, "mean_absolute_difference_in_changes_between_members_as_percent_of_their_mean_size": 4.8}, "PBEsol against r²SCAN": {"on_each_member's_sign": {"agree": 3, "disagree": 0}, "on_each_pair's_order": {"agree": 3, "disagree": 0}, "mean_difference": 0.127, "mean_absolute_difference_as_percent_of_the_mean_size": 0.0, "mean_absolute_difference_in_changes_between_members_as_percent_of_their_mean_size": 1.6}}}, {"quantity": "shift from free Hf(OtBu)4's O bonded to C and Hf, in eV", "methods_and_checks": ["Plane-wave PAW DFT in VASP 6.6.1, as the difference of total energies with and without a core hole, corrected on a surface for the hole's periodic images. Each functional takes the same structure, which r²SCAN+rVV10 in our DFT code relaxed, mostly from a learned potential's proposal. Each element's binding energies are tied to one measured line, so the functionals' agreement on their size shows little, and it's their changes between members that test them. The runs have a frozen core, and on our test molecules r²SCAN's 2p shifts of Al, Si, P and S were on average 6 to 7% larger than all-electron PySCF's, by up to 0.6 eV, and some metals' were off by as large a share or more. A small shift whose initial- and final-state parts nearly cancel can be off by a larger one. A member with unlike atoms of an element gives the sort that its note names. Unless the quantity names an element, that atom can be of another element from one member to the next, as the one that binds comes first. Outside metals each face has its own zero, its vacuum level, so a change of binding energy between faces includes that of their potentials, and spectra wouldn't show it as it stands. Members can differ in their site and coverage, and their own records have the known errors."], "members": [{"member": "bare Cu(111)", "note": "1s of O in Hf(OtBu)4, bonded to C and Hf, and to Cu of the surface; counted from free Hf(OtBu)4's O bonded to C and Hf; its sort is unchecked against measurements", "r²SCAN": -0.7, "RPBE": -0.8, "PBEsol": -0.63}, {"member": "bare Mo(110)", "note": "1s of O in Hf(OtBu)4, bonded to C and Hf, and to Mo of the surface; counted from free Hf(OtBu)4's O bonded to C and Hf; its sort is unchecked against measurements", "r²SCAN": -0.31, "RPBE": -0.38, "PBEsol": -0.2}, {"member": "bare Ru(0001)", "note": "1s of O in Hf(OtBu)4, bonded to C and Hf, and to Ru of the surface; counted from free Hf(OtBu)4's O bonded to C and Hf; its sort is unchecked against measurements", "r²SCAN": -0.3, "RPBE": -0.36, "PBEsol": -0.16}], "agreement": {"margin": 0.1, "all methods": {"on_each_member's_sign": {"agree": 3, "disagree": 0}, "on_each_pair's_order": {"agree": 2, "disagree": 0, "too_close_to_tell": 1}}, "RPBE against r²SCAN": {"on_each_member's_sign": {"agree": 3, "disagree": 0}, "on_each_pair's_order": {"agree": 2, "disagree": 0, "too_close_to_tell": 1}, "mean_difference": -0.0767, "mean_absolute_difference_as_percent_of_the_mean_size": 17.6, "mean_absolute_difference_in_changes_between_members_as_percent_of_their_mean_size": 10.0}, "PBEsol against r²SCAN": {"on_each_member's_sign": {"agree": 3, "disagree": 0}, "on_each_pair's_order": {"agree": 2, "disagree": 0, "too_close_to_tell": 1}, "mean_difference": 0.107, "mean_absolute_difference_as_percent_of_the_mean_size": 24.4, "mean_absolute_difference_in_changes_between_members_as_percent_of_their_mean_size": 17.5}}}, {"quantity": "C 1s binding energy from the Fermi level, in eV", "methods_and_checks": ["Plane-wave PAW DFT in VASP 6.6.1, as the difference of total energies with and without a core hole, corrected on a surface for the hole's periodic images. Each functional takes the same structure, which r²SCAN+rVV10 in our DFT code relaxed, mostly from a learned potential's proposal. Each element's binding energies are tied to one measured line, so the functionals' agreement on their size shows little, and it's their changes between members that test them. The runs have a frozen core, and on our test molecules r²SCAN's 2p shifts of Al, Si, P and S were on average 6 to 7% larger than all-electron PySCF's, by up to 0.6 eV, and some metals' were off by as large a share or more. A small shift whose initial- and final-state parts nearly cancel can be off by a larger one. A member with unlike atoms of an element gives the sort that its note names. Unless the quantity names an element, that atom can be of another element from one member to the next, as the one that binds comes first. Outside metals each face has its own zero, its vacuum level, so a change of binding energy between faces includes that of their potentials, and spectra wouldn't show it as it stands. Members can differ in their site and coverage, and their own records have the known errors."], "members": [{"member": "bare Cu(111)", "note": "1s of C in Hf(OtBu)4, bonded to O and 3 C; its own record has a doubt; its sort is unchecked against measurements", "r²SCAN": 286.71, "RPBE": 286.71, "PBEsol": 286.72}, {"member": "bare Mo(110)", "note": "1s of C in Hf(OtBu)4, bonded to O and 3 C; the mean of 1 at 286.92 and 3 at 286.85 in r²SCAN; its own record has a doubt; its sort is unchecked against measurements. With a hole in every cell the work function is under 2 eV, so the species probably draws too many electrons.", "r²SCAN": 286.87, "RPBE": 286.8, "PBEsol": 286.85}, {"member": "bare Ru(0001)", "note": "1s of C in Hf(OtBu)4, bonded to O and 3 C; its sort is unchecked against measurements", "r²SCAN": 286.51, "RPBE": 286.45, "PBEsol": 286.5}], "agreement": {"margin": 0.1, "all methods": {"on_each_member's_sign": {"agree": 3, "disagree": 0}, "on_each_pair's_order": {"agree": 2, "disagree": 0, "too_close_to_tell": 1}}, "RPBE against r²SCAN": {"on_each_member's_sign": {"agree": 3, "disagree": 0}, "on_each_pair's_order": {"agree": 2, "disagree": 0, "too_close_to_tell": 1}, "mean_difference": -0.0433, "mean_absolute_difference_as_percent_of_the_mean_size": 0.0, "mean_absolute_difference_in_changes_between_members_as_percent_of_their_mean_size": 19.4}, "PBEsol against r²SCAN": {"on_each_member's_sign": {"agree": 3, "disagree": 0}, "on_each_pair's_order": {"agree": 3, "disagree": 0}, "mean_difference": -0.00667, "mean_absolute_difference_as_percent_of_the_mean_size": 0.0, "mean_absolute_difference_in_changes_between_members_as_percent_of_their_mean_size": 8.3}}}, {"quantity": "shift from free Hf(OtBu)4's C bonded to O and 3 C, in eV", "methods_and_checks": ["Plane-wave PAW DFT in VASP 6.6.1, as the difference of total energies with and without a core hole, corrected on a surface for the hole's periodic images. Each functional takes the same structure, which r²SCAN+rVV10 in our DFT code relaxed, mostly from a learned potential's proposal. Each element's binding energies are tied to one measured line, so the functionals' agreement on their size shows little, and it's their changes between members that test them. The runs have a frozen core, and on our test molecules r²SCAN's 2p shifts of Al, Si, P and S were on average 6 to 7% larger than all-electron PySCF's, by up to 0.6 eV, and some metals' were off by as large a share or more. A small shift whose initial- and final-state parts nearly cancel can be off by a larger one. A member with unlike atoms of an element gives the sort that its note names. Unless the quantity names an element, that atom can be of another element from one member to the next, as the one that binds comes first. Outside metals each face has its own zero, its vacuum level, so a change of binding energy between faces includes that of their potentials, and spectra wouldn't show it as it stands. Members can differ in their site and coverage, and their own records have the known errors."], "members": [{"member": "bare Cu(111)", "note": "1s of C in Hf(OtBu)4, bonded to O and 3 C; counted from free Hf(OtBu)4's C bonded to O and 3 C; its own record has a doubt; its sort is unchecked against measurements", "r²SCAN": -0.2, "RPBE": -0.33, "PBEsol": -0.21}, {"member": "bare Mo(110)", "note": "1s of C in Hf(OtBu)4, bonded to O and 3 C; the mean of 1 at -0.21 and 3 at -0.28 in r²SCAN; counted from free Hf(OtBu)4's C bonded to O and 3 C; its own record has a doubt; its sort is unchecked against measurements. With a hole in every cell the work function is under 2 eV, so the species probably draws too many electrons.", "r²SCAN": -0.26, "RPBE": -0.41, "PBEsol": -0.26}, {"member": "bare Ru(0001)", "note": "1s of C in Hf(OtBu)4, bonded to O and 3 C; counted from free Hf(OtBu)4's C bonded to O and 3 C; its sort is unchecked against measurements", "r²SCAN": -0.21, "RPBE": -0.33, "PBEsol": -0.17}], "agreement": {"margin": 0.1, "all methods": {"on_each_member's_sign": {"agree": 3, "disagree": 0}, "on_each_pair's_order": {"agree": 0, "disagree": 0, "too_close_to_tell": 3}}, "RPBE against r²SCAN": {"on_each_member's_sign": {"agree": 3, "disagree": 0}, "on_each_pair's_order": {"agree": 0, "disagree": 0, "too_close_to_tell": 3}, "mean_difference": -0.133, "mean_absolute_difference_as_percent_of_the_mean_size": 59.7, "mean_absolute_difference_in_changes_between_members_as_percent_of_their_mean_size": null}, "PBEsol against r²SCAN": {"on_each_member's_sign": {"agree": 3, "disagree": 0}, "on_each_pair's_order": {"agree": 0, "disagree": 0, "too_close_to_tell": 3}, "mean_difference": 0.01, "mean_absolute_difference_as_percent_of_the_mean_size": 7.5, "mean_absolute_difference_in_changes_between_members_as_percent_of_their_mean_size": null}}}, {"quantity": "shift from free Hf(OtBu)4's C bonded to 3 H and C, in eV", "methods_and_checks": ["Plane-wave PAW DFT in VASP 6.6.1, as the difference of total energies with and without a core hole, corrected on a surface for the hole's periodic images. Each functional takes the same structure, which r²SCAN+rVV10 in our DFT code relaxed, mostly from a learned potential's proposal. Each element's binding energies are tied to one measured line, so the functionals' agreement on their size shows little, and it's their changes between members that test them. The runs have a frozen core, and on our test molecules r²SCAN's 2p shifts of Al, Si, P and S were on average 6 to 7% larger than all-electron PySCF's, by up to 0.6 eV, and some metals' were off by as large a share or more. A small shift whose initial- and final-state parts nearly cancel can be off by a larger one. A member with unlike atoms of an element gives the sort that its note names. Unless the quantity names an element, that atom can be of another element from one member to the next, as the one that binds comes first. Outside metals each face has its own zero, its vacuum level, so a change of binding energy between faces includes that of their potentials, and spectra wouldn't show it as it stands. Members can differ in their site and coverage, and their own records have the known errors."], "members": [{"member": "bare Cu(111)", "note": "1s of C in Hf(OtBu)4, bonded to 3 H and C; counted from free Hf(OtBu)4's C bonded to 3 H and C; its own record has a doubt; its sort is unchecked against measurements", "r²SCAN": -0.43, "RPBE": -0.59, "PBEsol": -0.45}, {"member": "bare Mo(110)", "note": "1s of C in Hf(OtBu)4, bonded to 3 H and C; counted from free Hf(OtBu)4's C bonded to 3 H and C; its sort is unchecked against measurements", "r²SCAN": -0.51, "RPBE": -0.68, "PBEsol": -0.52}, {"member": "bare Ru(0001)", "note": "1s of C in Hf(OtBu)4, bonded to 3 H and C; counted from free Hf(OtBu)4's C bonded to 3 H and C; its sort is unchecked against measurements", "r²SCAN": -0.57, "RPBE": -0.72, "PBEsol": -0.56}], "agreement": {"margin": 0.1, "all methods": {"on_each_member's_sign": {"agree": 3, "disagree": 0}, "on_each_pair's_order": {"agree": 1, "disagree": 0, "too_close_to_tell": 2}}, "RPBE against r²SCAN": {"on_each_member's_sign": {"agree": 3, "disagree": 0}, "on_each_pair's_order": {"agree": 1, "disagree": 0, "too_close_to_tell": 2}, "mean_difference": -0.16, "mean_absolute_difference_as_percent_of_the_mean_size": 31.8, "mean_absolute_difference_in_changes_between_members_as_percent_of_their_mean_size": null}, "PBEsol against r²SCAN": {"on_each_member's_sign": {"agree": 3, "disagree": 0}, "on_each_pair's_order": {"agree": 1, "disagree": 0, "too_close_to_tell": 2}, "mean_difference": -0.00667, "mean_absolute_difference_as_percent_of_the_mean_size": 2.6, "mean_absolute_difference_in_changes_between_members_as_percent_of_their_mean_size": null}}}, {"quantity": "shift from the substrate's own line, of a surface atom that the species has changed, in eV", "methods_and_checks": ["Plane-wave PAW DFT in VASP 6.6.1, as the difference of total energies with and without a core hole, corrected on a surface for the hole's periodic images. Each functional takes the same structure, which r²SCAN+rVV10 in our DFT code relaxed, mostly from a learned potential's proposal. Each element's binding energies are tied to one measured line, so the functionals' agreement on their size shows little, and it's their changes between members that test them. The runs have a frozen core, and on our test molecules r²SCAN's 2p shifts of Al, Si, P and S were on average 6 to 7% larger than all-electron PySCF's, by up to 0.6 eV, and some metals' were off by as large a share or more. A small shift whose initial- and final-state parts nearly cancel can be off by a larger one. A member with unlike atoms of an element gives the sort that its note names. Unless the quantity names an element, that atom can be of another element from one member to the next, as the one that binds comes first. Outside metals each face has its own zero, its vacuum level, so a change of binding energy between faces includes that of their potentials, and spectra wouldn't show it as it stands. Members can differ in their site and coverage, and their own records have the known errors."], "members": [{"member": "bare Cu(111)", "note": "2p3/2 of surface Cu bonded to 9 Cu, and to O of the species; its sort is unchecked against measurements", "r²SCAN": -0.42, "RPBE": -0.42, "PBEsol": -0.41}, {"member": "bare Mo(110)", "note": "3d5/2 of surface Mo bonded to 10 Mo, and to O of the species; its sort is unchecked against measurements", "r²SCAN": 0.06, "RPBE": 0.02, "PBEsol": 0.03}, {"member": "bare Ru(0001)", "note": "3d5/2 of surface Ru bonded to 9 Ru, and to O of the species; its sort is unchecked against measurements", "r²SCAN": -0.17, "RPBE": -0.17, "PBEsol": -0.13}], "agreement": {"margin": 0.1, "all methods": {"on_each_member's_sign": {"agree": 2, "disagree": 0, "too_close_to_tell": 1}, "on_each_pair's_order": {"agree": 3, "disagree": 0}}, "RPBE against r²SCAN": {"on_each_member's_sign": {"agree": 2, "disagree": 0, "too_close_to_tell": 1}, "on_each_pair's_order": {"agree": 3, "disagree": 0}, "mean_difference": -0.0133, "mean_absolute_difference_as_percent_of_the_mean_size": 6.2, "mean_absolute_difference_in_changes_between_members_as_percent_of_their_mean_size": 8.3}, "PBEsol against r²SCAN": {"on_each_member's_sign": {"agree": 2, "disagree": 0, "too_close_to_tell": 1}, "on_each_pair's_order": {"agree": 3, "disagree": 0}, "mean_difference": 0.00667, "mean_absolute_difference_as_percent_of_the_mean_size": 12.3, "mean_absolute_difference_in_changes_between_members_as_percent_of_their_mean_size": 14.6}}}]}